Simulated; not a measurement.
{"formula": "KSrLaBr6", "space_group": "P-31c", "property": "refractive index and optical absorption", "method": {"name": "r²SCAN+rVV10 by independent particles, moved to HSE06's gap, without excitons, local fields, phonons or spin–orbit coupling", "program": "dft", "known_error": "In our tests on 54 crystals with direct gaps over 1.2 eV, it missed the refractive index measured below the gap by 3% on average, while Abbe numbers were about a quarter too high, and absorption near the edge was often only half the measured."}, "notes": ["r²SCAN+rVV10 misplaces the f levels of La, so the transitions from or to them are unreliable.", "The onsets rest on HSE06's gap, which is too narrow in such halides, and leave out excitons, which lower a real edge and so take back part of that error. In our tests on five, that gap lay from 1.5 eV under the measured edge of absorption to 0.3 above it.", "The remaining notes are on the crystal's structure and ground state.", "The gap of a halide in r²SCAN+rVV10 is typically 25 to 35% too narrow, by our tests."], "caution": "Some of these results are doubtful; see the notes after them.", "structure": {"cell": {"a": 7.766, "c": 13.324}, "sites": [["K", "2b", 0, 0, 0], ["Sr", "2c", "1/3", "2/3", 0.25], ["La", "2d", "2/3", "1/3", 0.25], ["Br", "12i", 0.009, 0.3644, 0.626]], "relaxed_in": "r²SCAN+rVV10", "starting_structure": "a calculated one from the Alexandria database"}, "values": {"refractive_index_at_long_wavelengths": 1.7, "electronic_permittivity": 2.88, "refractive_index_at_589_nm": 1.72, "refractive_index_at_589_nm_by_polarisation": {"across c": 1.73, "along c": 1.71}, "birefringence_at_long_wavelengths": 0.021, "birefringence_at_589_nm": 0.022, "abbe_number": 36, "onset_of_direct_absorption_at_1_per_μm_eV": 5.74, "onset_above_band_gap_eV": 0.16, "onset_of_direct_absorption_at_10_per_μm_eV": 6.16, "direct_absorption_at_589_nm_per_μm": 0, "efficiency_of_an_ideal_solar_cell_0.5_μm_thick_by_direct_absorption_percent": 0.0}, "ground_state": {"method": "r²SCAN+rVV10", "program": "dft", "energy_above_hull_meV_per_atom": 74, "magnetic_order": "none"}, "notes_on_the_results": {"notes": ["Every transition is moved up by 1.22 eV, which makes the least direct gap 5.67 eV, as in HSE06. The band gap in HSE06 is 5.58 eV, and without phonons nothing is absorbed between the two.", "The transition across r²SCAN+rVV10's least direct gap, at Γ, is forbidden or nearly so: its Kane energy 2|p|²/m is under 0.01 eV. The first transition at that point whose mean Kane energy is 1 eV or more lies 0.86 eV higher.", "Up to 13 eV, the mean ε₂, smoothed by 0.1 eV, has peaks of 3.9 at 6.9 eV and 5.1 at 8.6 eV.", "Spin–orbit coupling, which is left out, narrows the least direct gap by 0.06 eV, and may move the onsets by as much."]}, "run_times": {"this_property": ["HSE06 single point with band energies (18 atoms, 12 k-points, bands at 2 k-points): 16 s on 16 vCPUs (AMD EPYC).", "r²SCAN+rVV10 single point with independent-particle optics (18 atoms, 48 k-points, 223 bands, k·p interpolation between the k-points): 2.5 min on 4 vCPUs (Intel Xeon).", "r²SCAN+rVV10 single point with independent-particle optics (18 atoms, 48 k-points, 1 k-point for the optics, 88 empty bands): 65 s on 4 vCPUs (Intel Xeon).", "Together these used 19 vCPU-minutes."]}}